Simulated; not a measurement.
{"formula": "Ba2Ir2In", "space_group": "Immm", "property": "electric field gradients and quadrupole couplings", "method": {"name": "r²SCAN", "program": "dft", "known_error": "These runs use's own PAW data, which differ from the ground state's."}, "notes": ["The gradients are for atoms at rest. Vzz is the tensor's principal value of largest size. A coupling is the size of eQVzz/h, for the isotope's tabulated quadrupole moment Q (Stone, IAEA, INDC(NDS)-0833, 2021).", "Spin–orbit coupling is left out, which can move the gradients at and beside Ir and In. In our tests it moved some heavy elements' by next to nothing, and Bi's in Bi₂Se₃ by over half."], "caution": "Some of these results are doubtful; see the notes after them.", "structure": {"cell": {"a": 4.4, "b": 5.987, "c": 10.255}, "sites": [["Ba", "4i", 0, 0, 0.3007], ["Ir", "4g", 0, 0.2895, 0], ["In", "2b", 0, 0.5, 0.5]], "relaxed_in": "r²SCAN", "starting_structure": "a calculated one from the Alexandria database"}, "values": {"sites": {"Ba": {"Vzz_1e21_V_per_m2": -17.8, "asymmetry": 0.36, "isotope": "137Ba", "quadrupole_coupling_size_MHz": 102, "highest_NQR_line_MHz": 52.0}, "Ir": {"Vzz_1e21_V_per_m2": -12.0, "asymmetry": 0.87, "Vzz_axis": "along b (towards a neighbouring Ir)", "isotope": "191Ir", "quadrupole_coupling_size_MHz": 236, "highest_NQR_line_MHz": 132}, "In": {"Vzz_1e21_V_per_m2": 19.2, "asymmetry": 0.41, "isotope": "115In", "quadrupole_coupling_size_MHz": 358, "highest_NQR_line_MHz": 58.8}}}, "ground_state": {"method": "r²SCAN", "program": "dft", "energy_above_hull_meV_per_atom": 116, "magnetic_order": "none"}, "notes_on_the_results": {"notes": ["By Löwdin's projections in the DFT code, Ir's d orbitals hold 8.15 electrons, and dxy + dx²−y² − (dxz + dyz)/2 − dz² is +0.27, with z along the axis of Vzz. These counts move charge from anions to cations, so they compare only between sites with like neighbours, and to about 0.03 electron. A positive imbalance makes Vzz more positive, but uneven p orbitals, which aren't counted, often outweigh it.", "The gradient at Ir is less sure than the known error says.", "At Ba and In, a coarser mesh of k-points may change the gradient by up to a quarter, or by 0.04 × 10²¹ V/m² where it is small.", "Where the asymmetry is near 1, Vzz's sign and axis say little.", "The remaining notes are on the crystal's structure and ground state.", "Another structure of this formula, one from Alexandria in space group C2/c, lies 36 meV per atom below the crystal.", "Spin–orbit coupling takes the ground state's density of states at the Fermi level from 0.45 to 0.59 per eV per atom."]}, "run_times": {"this_property": ["r²SCAN single point with electric field gradients (5 atoms, 3,072 k-points): 73 s on 4 vCPUs (Intel Xeon).", "r²SCAN single point with electric field gradients on a coarser k-mesh as a check (5 atoms, 1,536 k-points): 58 s on 4 vCPUs (Intel Xeon).", "r²SCAN single point (5 atoms, 800 k-points): 18 s on 4 vCPUs (Intel Xeon).", "Together these used 9.9 vCPU-minutes."]}}